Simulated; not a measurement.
{"conductor": "Ru (hcp)", "grain_boundary": "asymmetric 53° boundary (12 -10 -2 3)/(-4 -6 10 13)", "guest": "O", "series": ["One O atom in each repeat of the asymmetric 53° boundary (12 -10 -2 3)/(-4 -6 10 13) of Ru (hcp)"], "method_of_the_energies": "Plane-wave PAW DFT in our DFT code, at 0 K, without vibrations or spin–orbit coupling. The periodic cell has 288 atoms, and two boundaries about 15 Å apart, which an inversion makes alike. r²SCAN relaxed its atoms (to 0.015 eV/Å, on a coarser mesh, and without the program's test for saddles) and its third vector. The energies are single points on a mesh of 16 k-points in the whole zone, in a single layer along the normal, with a Gaussian smearing of 0.15 eV extrapolated to none, and with the search for lower electronic states on. Those in PBEsol and RPBE are on r²SCAN's structures, scaled evenly to each method's own bulk volume. The plane waves fade out smoothly around 540 eV in r²SCAN, 510 eV in PBEsol and 510 eV in RPBE. The segregation energy is the cost of moving the guest to the boundary from the perfect crystal, so a negative one favours the boundary. In the perfect crystal the guest has the lowest of 3 forms that r²SCAN relaxed, in holes that a learned potential proposed or in an atom's place. That cell is fixed, and has 144 sites and 66 k-points. Any of the host's atoms that are gained or lost count at the bulk's energy. The clean boundary has the same cutoffs and k-points.", "method_of_the_resistance": "Landauer transmission at zero bias between two semi-infinite perfect crystals, from plane-wave PAW DFT in our DFT code, in r²SCAN, PBEsol and LAK (the meta-GGA of Lebeda, Aschebrock and Kümmel), all on one structure. The junction's potential comes from a slab of 432 atoms, with about 15 Å or more of each crystal, k-points that span 38 Å or more, a Gaussian smearing of 0.1 eV and no search for lower electronic states. Each crystal's potential comes from a bulk run of its own. The plane waves fade out smoothly around 540 eV in r²SCAN, 510 eV in PBEsol and 570 eV in LAK. The conductance per area, G, is averaged over the electrons' energies at 300 K, with the atoms at rest, and is summed over 42 inequivalent k-points in r²SCAN, on a fixed mesh of 10×8. With G₁ and G₂ the perfect crystals' ballistic conductances, the specific resistance is 1/G − (1/G₁ + 1/G₂)/2, a formula that takes the arriving electrons' directions to be randomised. 1 fΩ m² is 10⁻¹⁵ Ω m². The junction is one boundary of the periodic cell, cut midway to the next on each side, and not relaxed again. The program's second, refined self-consistent run was left out.", "structure_found_by": "The clean boundary is the lowest that r²SCAN relaxed after a search on learned potentials. The learned potential PET-MAD relaxed one O atom in each of 181 of the boundary's holes, which gave 161 unlike sites that lie within 4 Å of its plane and beside a disturbed atom. This series takes that potential's three lowest, and others spread evenly over its ranks. This one was number 65 from the lowest, and r²SCAN relaxed it, with no annealing. The guests repeat with the cell.", "tests": "For three lone O and C atoms at such boundaries in Ru and Cu, finer meshes at the boundary changed the segregation energy by at most 0.025 eV (2.5%). A finer sum over k-points, with 15 Å of each crystal in place of 11, changed the added resistance by at most 3% of itself. Thicker grains weren't tested with a guest. Without one, grains about 1.7 times as thick changed the resistance by 7% in MoSi2, by 4% in Cu and by under 2% in seven other conductors. On 15 ordered grain boundaries in 11 conductors, 25 Å of each crystal in the slab changed the resistance by at most 0.5%. As a second code, SIESTA with TBtrans repeated 21 of our smaller general boundaries and faults in PBEsol, on the same structures and by the same formula. Of those, 9 had guests, and all were drawn at random. Our DFT code's whole resistance differed from SIESTA's by a median 0.9%, and by at most 19%.", "lab_check": "We found no usable measurement of what a known amount of an impurity adds to a boundary's resistance. On elemental metals' clean boundaries this method missed its lab check, as in earlier studies, since real polycrystals resisted up to several times as much. These energies haven't been compared with measurements.", "geometry": {"chosen": "At random, from the boundaries with unlike planes on the two sides that fit a small periodic cell, are turned by over 15° and lie over 10° from a symmetric one. It stands for a general boundary, but isn't a draw from a real film's.", "lower grain": {"plane": "(12 -10 -2 3)", "along_x": "[-1 -4 5 -6]"}, "upper grain": {"plane": "(-4 -6 10 13)", "along_x": "[-1 -4 5 -6]"}, "disorientation_deg": 53, "that_smallest_equivalent_rotation's_axis_from_the_boundary's_normal_deg": 54, "largest_strain_of_either_grain_in_the_plane_percent": 0.12, "r²SCAN_lattice_constants_A": [2.704, 2.704, 4.262]}, "guests_per_nm2": 0.77, "segregation_energy_eV": {"r²SCAN": -1.17, "PBEsol": -1.11, "RPBE": -1.07}, "resistance": {"r²SCAN": {"specific_resistance_fOhm_m2": 0.856, "conductance_per_fOhm_m2": 0.6727, "perfect_crystal's_ballistic_conductance_per_fOhm_m2": {"lower grain": 1.47, "upper grain": 1.73}, "percent_of_channels_reflected": {"lower grain": 54.1, "upper grain": 61.0}, "percent_that_must_reflect_for_want_of_a_channel_at_the_same_wavevector_of_this_cell": {"lower grain": 0.0, "upper grain": 15.0}, "change_in_the_resistance_on_every_other_k_point_percent": 0.6}, "PBEsol": {"specific_resistance_fOhm_m2": 0.857, "conductance_per_fOhm_m2": 0.6707, "perfect_crystal's_ballistic_conductance_per_fOhm_m2": {"lower grain": 1.46, "upper grain": 1.72}, "percent_of_channels_reflected": {"lower grain": 54.1, "upper grain": 60.9}, "percent_that_must_reflect_for_want_of_a_channel_at_the_same_wavevector_of_this_cell": {"lower grain": 0.0, "upper grain": 15.0}, "change_in_the_resistance_on_every_other_k_point_percent": 0.4}, "LAK": {"specific_resistance_fOhm_m2": 0.864, "conductance_per_fOhm_m2": 0.6696, "perfect_crystal's_ballistic_conductance_per_fOhm_m2": {"lower grain": 1.47, "upper grain": 1.73}, "percent_of_channels_reflected": {"lower grain": 54.4, "upper grain": 61.3}, "percent_that_must_reflect_for_want_of_a_channel_at_the_same_wavevector_of_this_cell": {"lower grain": 0.0, "upper grain": 15.0}, "change_in_the_resistance_on_every_other_k_point_percent": 0.6}}, "its_range_across_methods_as_percent_of_their_mean": 0.9, "resistivity_that_one_such_boundary_across_a_line_every_10_nm_would_add_uOhm_cm": {"r²SCAN": 8.56, "PBEsol": 8.57, "LAK": 8.64}, "the_clean_boundary": {"r²SCAN_energy_J_m2": 2.04, "specific_resistance_fOhm_m2": {"r²SCAN": 0.787, "PBEsol": 0.787, "LAK": 0.795}}, "added_resistance": {"fOhm_m2": {"r²SCAN": 0.069, "PBEsol": 0.07, "LAK": 0.069}, "as_percent_of_the_clean": {"r²SCAN": 8.8, "PBEsol": 8.9, "LAK": 8.6}, "agreement": "Every method has the resistance rise.", "fOhm_m2_on_every_other_k_point": {"r²SCAN": 0.069, "PBEsol": 0.069, "LAK": 0.068}}, "the_boundary": {"about": "In r²SCAN, against the perfect crystal with as many atoms. An atom is disturbed if its dozen or so nearest neighbours lie, as a root mean square, over 0.26 Å from their places on either side. Those counts, the distances and the holes are of the host's atoms alone. A guest's neighbours reach to 1.25 times its shortest bond to another element, allowing for the atoms' sizes.", "guests": [{"height_over_the_boundary's_plane_A": -0.7, "neighbours_A": [["Ru", 1.95], ["Ru", 1.97], ["Ru", 1.98], ["Ru", 2.0]], "Voronoi_volume_A3": 10.8, "Bader_charge_e": -0.99}], "the_guest_in_the_bulk": {"sort": "an added atom", "neighbours_A": [["Ru", 1.88], ["Ru", 1.91], ["Ru", 1.91], ["Ru", 1.91]], "Voronoi_volume_A3": 9.9, "Bader_charge_e": -0.98}, "farthest_that_a_host_atom_moved_A": 0.53, "with_the_guests": {"repeat's_area_A2": 129.8, "excess_volume_A3_per_A2": 0.32, "disturbed_atoms_per_nm2": 36.2, "thickness_of_their_layer_A": 5.8, "change_in_pairs_within_3.24_A_per_nm2": {"Ru–Ru": -20.0}, "shortest_distances_A": {"Ru–Ru": {"here": 2.34, "in_the_bulk": 2.64}}, "roomiest_hole's_distance_to_its_atoms_A": {"here": 2.2, "in_the_bulk": 1.89}}, "clean": {"repeat's_area_A2": 129.8, "excess_volume_A3_per_A2": 0.25, "disturbed_atoms_per_nm2": 33.9, "thickness_of_their_layer_A": 5.7, "change_in_pairs_within_3.24_A_per_nm2": {"Ru–Ru": -14.6}, "shortest_distances_A": {"Ru–Ru": {"here": 2.32, "in_the_bulk": 2.64}}, "roomiest_hole's_distance_to_its_atoms_A": {"here": 2.17, "in_the_bulk": 1.89}}}, "structure": {"repeat_in_the_plane_A": [[11.129, 0.0, 0.0], [1.6223, 11.665, 0.0]], "lower_crystal": {"fills_the_heights_below_A": 0.0, "vectors_A": [[11.129, 0.0, 0.0], [1.6223, 11.665, 0.0], [-1.6306, -4.7782, 0.208]], "atoms_A": [["Ru", 2.94, 4.907, -0.087], ["Ru", 1.634, 3.527, 1.751]]}, "atoms_between_A": [["Ru", 9.81, 6.75, 0.088], ["Ru", 1.308, 0.133, 0.115], ["Ru", 8.182, 1.98, 0.28], ["Ru", 1.294, 7.01, 0.346], ["Ru", 8.17, 8.866, 0.524], ["Ru", 10.802, 2.247, 0.525], ["Ru", 6.546, 4.099, 0.692], ["Ru", 10.782, 9.118, 0.749], ["Ru", 9.161, 4.346, 0.92], ["Ru", 6.527, 10.975, 0.923], ["Ru", 4.902, 6.192, 1.134], ["Ru", 9.15, 11.233, 1.176], ["Ru", 3.275, 1.414, 1.313], ["Ru", 7.522, 6.461, 1.385], ["Ru", 5.88, 1.685, 1.568], ["Ru", 3.238, 8.312, 1.571], ["Ru", 1.659, 3.536, 1.743], ["Ru", 5.873, 8.575, 1.794], ["Ru", 1.616, 10.409, 1.953], ["Ru", 4.283, 3.769, 1.988], ["Ru", 11.125, 5.634, 2.179], ["Ru", 4.234, 10.686, 2.236], ["Ru", 9.499, 0.845, 2.345], ["Ru", 2.611, 5.893, 2.451], ["Ru", 0.986, 1.134, 2.588], ["Ru", 9.498, 7.745, 2.63], ["Ru", 7.847, 2.971, 2.782], ["Ru", 12.087, 7.997, 2.86], ["Ru", 10.488, 3.247, 3.014], ["Ru", 7.871, 9.851, 3.027], ["Ru", 6.248, 5.052, 3.229], ["Ru", 10.472, 10.115, 3.255], ["Ru", 8.874, 5.29, 3.435], ["Ru", 4.585, 0.315, 3.442], ["Ru", 7.177, 0.573, 3.596], ["Ru", 4.565, 7.166, 3.631], ["Ru", 2.952, 2.378, 3.807], ["Ru", 7.163, 7.486, 3.836], ["Ru", 2.865, 9.272, 4.054], ["Ru", 5.582, 2.636, 4.084], ["Ru", 5.444, 9.487, 4.22], ["Ru", 1.345, 4.492, 4.296], ["Ru", 12.397, 11.376, 4.391], ["Ru", 3.994, 4.767, 4.438], ["Ru", 2.235, 0.033, 4.675], ["Ru", 9.137, 1.872, 4.693], ["Ru", 10.866, 6.607, 4.729], ["Ru", 2.264, 6.854, 4.955], ["Ru", 0.633, 2.104, 5.034], ["Ru", 9.22, 8.758, 5.058], ["Ru", 7.549, 3.865, 5.39], ["Ru", 7.629, 10.92, 5.473], ["Ru", 11.762, 9.018, 5.525], ["Ru", 10.184, 4.181, 5.603], ["Ru", 8.496, 6.316, 5.67], ["Ru", 5.893, 6.084, 5.678], ["Ru", 10.088, 11.204, 5.705], ["Ru", 4.281, 1.242, 5.953], ["Ru", 4.105, 8.102, 6.074], ["O", 6.129, 9.784, 6.076], ["Ru", 2.824, 3.302, 6.197], ["Ru", 5.375, 3.543, 6.707], ["Ru", 7.283, 8.335, 6.743], ["Ru", 4.477, 10.572, 6.762], ["Ru", 0.405, 0.348, 6.765], ["Ru", 6.784, 1.308, 6.861], ["Ru", 3.726, 5.555, 6.869], ["Ru", 1.173, 5.239, 6.934], ["Ru", 9.295, 1.875, 7.071], ["Ru", 2.253, 9.573, 7.458], ["Ru", 10.077, 6.321, 7.482], ["Ru", 7.44, 5.94, 7.832], ["Ru", 11.141, 10.782, 7.833], ["Ru", 1.494, 2.414, 7.9], ["Ru", 8.468, 10.532, 7.969], ["Ru", 5.231, 7.236, 8.138], ["Ru", 10.415, 3.828, 8.229], ["Ru", 2.522, 7.128, 8.299], ["Ru", 4.561, 0.21, 8.341], ["Ru", 7.744, 3.485, 8.359], ["Ru", 11.325, 8.307, 8.564], ["Ru", 3.519, 11.646, 8.752], ["Ru", 8.732, 8.031, 8.862], ["Ru", 5.434, 4.759, 8.904], ["Ru", 2.823, 4.476, 9.037], ["Ru", 10.719, 1.149, 9.109], ["Ru", 6.504, 9.335, 9.198], ["Ru", 8.118, 0.91, 9.201], ["Ru", 3.882, 9.066, 9.492], ["Ru", 11.765, 5.764, 9.508], ["Ru", 5.82, 2.19, 9.529], ["Ru", 9.139, 5.475, 9.757], ["Ru", 3.174, 1.959, 9.876], ["Ru", 1.599, 10.304, 9.924], ["Ru", 10.098, 10.037, 10.081], ["Ru", 6.81, 6.757, 10.157], ["Ru", 0.906, 3.208, 10.29], ["Ru", 4.161, 6.519, 10.348], ["Ru", 7.791, 11.309, 10.441], ["Ru", 9.395, 2.943, 10.521], ["Ru", 1.88, 7.783, 10.715], ["Ru", 5.196, 11.058, 10.727], ["Ru", 7.127, 4.193, 10.909], ["Ru", 10.407, 7.503, 10.953], ["Ru", 4.531, 3.923, 11.145], ["Ru", 1.246, 0.666, 11.185], ["Ru", 8.108, 8.775, 11.305], ["Ru", 9.768, 0.382, 11.376], ["Ru", 2.239, 5.194, 11.542], ["Ru", 5.501, 8.519, 11.581], ["Ru", 7.453, 1.649, 11.672], ["Ru", 10.743, 4.945, 11.806], ["Ru", 3.238, 9.767, 11.949], ["Ru", 4.851, 1.399, 11.952], ["Ru", 8.459, 6.208, 12.182], ["Ru", 11.717, 9.506, 12.211], ["Ru", 2.561, 2.659, 12.364], ["Ru", 5.835, 5.94, 12.415], ["Ru", 9.419, 10.766, 12.566], ["Ru", 11.063, 2.404, 12.618], ["Ru", 3.541, 7.219, 12.791], ["Ru", 6.818, 10.517, 12.8], ["Ru", 8.782, 3.649, 12.981], ["Ru", 12.047, 6.957, 13.031], ["Ru", 2.909, 0.111, 13.193], ["Ru", 6.157, 3.402, 13.223], ["Ru", 9.752, 8.223, 13.408], ["Ru", 1.895, 11.508, 13.452], ["Ru", 3.866, 4.663, 13.624], ["Ru", 7.136, 7.963, 13.644], ["Ru", 9.098, 1.113, 13.823], ["Ru", 1.266, 4.399, 13.863], ["Ru", 4.851, 9.227, 14.034], ["Ru", 6.498, 0.859, 14.042], ["Ru", 10.098, 5.665, 14.253], ["Ru", 2.231, 8.966, 14.278], ["Ru", 4.209, 2.115, 14.429], ["Ru", 7.48, 5.406, 14.487], ["Ru", 11.068, 10.225, 14.652], ["Ru", 1.581, 1.858, 14.694], ["Ru", 5.178, 6.667, 14.865], ["Ru", 8.451, 9.969, 14.894], ["Ru", 10.424, 3.119, 15.071], ["Ru", 2.558, 6.41, 15.109]], "upper_crystal": {"fills_the_heights_above_A": 15.19, "vectors_A": [[11.129, 0.0, 0.0], [1.6223, 11.665, 0.0], [-5.8868, -3.5539, 0.2078]], "atoms_A": [["Ru", 3.873, 4.664, 13.614], ["Ru", 2.567, 6.413, 15.103]]}}, "run_times": ["relaxations of the guest in the boundary's holes, on the learned potential PET-MAD (288 atoms): 645 s on 32 vCPUs (Intel Xeon).", "r²SCAN relaxation of the boundary with its guest, in our DFT code (288 atoms): 24 s on one H200.", "r²SCAN single points of the grains' perfect crystals, in our DFT code, 2 runs (2 atoms): 6 to 27 s each on one H200.", "r²SCAN relaxation of the clean boundary, in our DFT code (286 atoms): 12 s on one H200.", "relaxations of the guest in the perfect crystal's holes, on the learned potential PET-MAD (145 atoms): 95 s on 16 vCPUs (Intel Xeon).", "r²SCAN relaxation of the guest in the perfect crystal, in our DFT code, 3 runs (144 to 145 atoms): 184 to 344 s each on 16 vCPUs (AMD EPYC).", "r²SCAN single point of the perfect supercell, in our DFT code (144 atoms): 56 s on 16 vCPUs (AMD EPYC).", "r²SCAN single point of the guest in the perfect crystal, in our DFT code (145 atoms): 90 s on one H200.", "r²SCAN single point of the perfect supercell, in our DFT code (144 atoms): 72 s on one H200.", "PBEsol relaxation of the bulk, in our DFT code (2 atoms): 8 s on 16 vCPUs (AMD EPYC).", "PBEsol single point of the guest in the perfect crystal, in our DFT code (145 atoms): 56 s on one H200.", "PBEsol single point of the perfect supercell, in our DFT code (144 atoms): 40 s on one H200.", "RPBE relaxation of the bulk, in our DFT code (2 atoms): 9 s on 16 vCPUs (AMD EPYC).", "RPBE single point of the guest in the perfect crystal, in our DFT code (145 atoms): 57 s on one H200.", "RPBE single point of the perfect supercell, in our DFT code (144 atoms): 44 s on one H200.", "r²SCAN single point of the bicrystal with its guests, in our DFT code (288 atoms): 114 s on one H200.", "PBEsol single point of the bicrystal with its guests, in our DFT code (288 atoms): 78 s on one H200.", "PBEsol single points of the grains' perfect crystals, in our DFT code (2 atoms): 13 s on one H200.", "RPBE single point of the bicrystal with its guests, in our DFT code (288 atoms): 67 s on one H200.", "RPBE single points of the grains' perfect crystals, in our DFT code (2 atoms): 12 s on one H200.", "r²SCAN single point of the bicrystal, in our DFT code (286 atoms): 119 s on one H200.", "PBEsol single point of the bicrystal, in our DFT code (286 atoms): 53 s on one H200.", "RPBE single point of the bicrystal, in our DFT code (286 atoms): 68 s on one H200.", "r²SCAN transmission in our DFT code, 2 runs (431 to 432 atoms): 468 to 486 s each on one H200.", "PBEsol transmission in our DFT code, 2 runs (431 to 432 atoms): 419 to 447 s each on one H200.", "LAK transmission in our DFT code (432 atoms): 932 s on one H100.", "LAK transmission in our DFT code (431 atoms): 505 s on one H200.", "r²SCAN relaxation of the boundary with its guests taken out again, in our DFT code (286 atoms): 20 s on one H200."]}